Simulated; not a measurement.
{"material": "amorphous SiO₂/largely crystalline HfO₂ with an oxide layer of 75% Gd and 25% Dy", "family": "dipole layers between amorphous silica and largely crystalline hafnia", "design": {"dopant": "Dy", "codopant": "Gd", "share": 75}, "added_cations_1e14_per_cm2": {"Dy": 1.81, "Gd": 5.44}, "method": "Learned potentials made this structure. NEP89 quenched the two films, and PET-MAD relaxed them, and then, with every mass set to 25 u, melted the middle of the stack at 5000 K, held it at 3200 K for 4.5 ps, cooled it to 1400 K in 9 ps and then to 100 K, and relaxed it. r²SCAN in VASP at 420 eV (PAW, Γ point, dipole correction) then relaxed it for up to 12 steps, towards 0.12 eV/Å. Atoms tagged 0 stayed where the potentials put them, and those tagged 2 moved as one body. A threshold shift is the vacuum step of a blank, which is the same stack with a layer of HfO₂, less this stack's. The learned potential is poor for open 4f shells, so it melted Y in place of Dy, and only the DFT relaxation tells the two apart. There Dy is trivalent, with its 4f electrons held in the core, so their levels are left out of the gap. The learned potential is poor for open 4f shells, so it melted Y in place of Gd, and only the DFT relaxation tells the two apart. There Gd is trivalent, with its 4f electrons held in the core, so their levels are left out of the gap. Our DFT code has no PAW file of Eu, Gd or Yb with 4f in the core, so VASP calculated these cells. The undoped ones are our DFT code's.", "check_against_measurements": "This method missed its check: for six elements, differences between mean shifts were 0.32 V off, where 0.25 was allowed and predicting no change gives 0.44. That supports a large change's direction, and not its size. The other quantities are unchecked. Measured with Dy alone, in other stacks: about −0.25 V from a 1 nm cap, of which an unknown share reached the interface (Van Elshocht et al., Journal of Vacuum Science and Technology B 27, 209, 2009). Measured with Gd alone, in other stacks: about −0.35 V from a cap of unknown dose, though +0.11 V without the gate's silicon overlayer (Caraveo-Frescas et al., Applied Physics Letters, 2012).", "limits": "There is no silicon channel, gate metal or fixed charge, and the layer was put at the interface by hand. The potentials have no explicit long-range electrostatics. PET-MAD's energies favour large dipoles more than r²SCAN's do, so it probably exaggerates differences between layers. The slab's free faces can set its gap. The melt's height is fixed by an assumed volume for each oxide, which the added thickness mostly repeats.", "note": "This is one small glass. Its step scatters from glass to glass by 0.6 to 1.2 V, depending on the layer, so only the mean of many is a prediction. A state's shares are of its weight inside VASP's PAW spheres, and another division would give other shares.", "caution": "Some of these results are doubtful; see the notes after them.", "zero_of_the_shifts": "The blank only adds HfO₂ to HfO₂, which should shift nothing, yet its vacuum step lies 0.26 ± 0.05 V from that of the stack with no layer, for an unknown cause. So the zero of these shifts is unsure by about that much, and those from the blank were mostly more negative than the measured ones.", "threshold_shift_of_all_cells_V": {"mean": -0.475, "standard_error": 0.069, "cells": 128, "mean_from_the_stack_with_no_layer": -0.21}, "r2SCAN": {"vacuum_step_hafnia_less_silica_eV": -0.998, "slab_gap_eV": 3.962, "highest_filled_state_shares": {"Si": 0.0, "O": 0.92, "Hf": 0.02, "Gd": 0.05, "Dy": 0.01}, "lowest_empty_state_shares": {"Si": 0.0, "O": 0.15, "Hf": 0.85, "Gd": 0.0, "Dy": 0.0}, "threshold_shift_V": 0.037, "largest_force_left_eV_per_angstrom": 0.173, "dopants": {"Dy": {"effective_coordination_number": 5.94, "oxygen_bond_angstrom": 2.285, "share_of_its_oxygens_on_Si": 0.08, "share_of_its_oxygens_on_Hf": 0.77}, "Gd": {"effective_coordination_number": 4.75, "oxygen_bond_angstrom": 2.265, "share_of_its_oxygens_on_Si": 0.23, "share_of_its_oxygens_on_Hf": 0.68}}, "Si_O_Si_bridges": 45, "oxygens_on_one_Si": 6, "O_O_bonds": 0}, "structure_from_the_learned_potentials": {"cell_angstrom": [10.5, 10.5, 29.0], "elements": "Si O Si O O Si Si O Si O O O O Si O Si O O O O Si O Si O O Si Si Si O O O O Si O O Si O O O Si O O O Si O Si O O O O O O O Si Si O O O O O O O Si Si Si O Si O O Si O O Hf Hf Hf Hf Hf O O O Hf Hf O Hf Hf O O O O O O Hf O O O O O O Hf Hf O Hf O O O O O O Hf O O O Hf O Hf O Hf Hf O O O O O Hf O Hf O O O O O Hf Hf O Hf Hf O O O O O O O O Gd Gd O O Gd Dy O O O O Dy O O O O Gd Gd O O Gd", "tags": "11110010100100000000010111100001010100101010001010110011000111111111001122212222211122112112121211111212111212122212112122121212122112212111212211111111111111111111", "positions_angstrom": [[7.291, 4.823, 8.904], [4.457, 3.465, 11.779], [0.658, 2.015, 10.913], [9.868, 9.632, 9.894], [0.617, 8.298, 5.587], [5.634, 7.336, 8.268], [5.668, 4.509, 11.439], [6.863, 6.361, 8.717], [1.945, 8.828, 11.76], [8.092, 10.269, 7.663], [0.619, 5.64, 5.723], [4.76, 7.818, 9.544], [3.835, 1.949, 5.097], [0.667, 4.243, 6.553], [4.625, 6.351, 7.442], [8.202, 0.136, 6.069], [4.425, 3.103, 7.338], [7.179, 9.641, 5.257], [0.771, 4.534, 8.151], [8.822, 2.155, 8.298], [4.677, 1.736, 8.177], [6.296, 4.107, 9.981], [8.435, 2.931, 6.931], [3.082, 7.628, 11.642], [6.766, 4.585, 12.613], [3.88, 6.814, 10.485], [3.726, 2.116, 11.208], [1.352, 7.004, 6.183], [7.817, 1.752, 5.946], [5.42, 7.312, 5.095], [9.778, 3.491, 6.231], [1.88, 9.491, 10.27], [3.579, 0.453, 5.74], [10.169, 0.997, 11.731], [2.006, 3.444, 6.12], [3.652, 0.362, 13.544], [9.753, 10.49, 5.589], [1.272, 7.04, 7.816], [2.876, 5.887, 9.582], [5.799, 8.831, 5.662], [7.155, 0.863, 16.368], [2.869, 7.014, 5.634], [4.288, 0.946, 12.151], [7.788, 0.97, 8.712], [6.238, 1.427, 8.501], [0.658, 9.84, 6.085], [8.761, 4.819, 9.504], [2.009, 0.063, 5.53], [0.018, 3.477, 10.855], [0.725, 9.852, 7.694], [7.912, 0.703, 10.285], [8.456, 9.403, 12.146], [3.978, 0.544, 7.318], [3.627, 3.347, 5.943], [8.28, 4.829, 13.244], [0.912, 1.285, 9.475], [5.976, 8.555, 7.255], [4.214, 4.76, 5.344], [7.401, 4.099, 7.454], [2.133, 2.277, 11.588], [0.709, 8.099, 12.46], [3.952, 1.884, 9.635], [9.846, 4.926, 10.666], [1.378, 5.867, 8.93], [9.069, 10.395, 11.103], [4.949, 5.936, 11.293], [0.752, 10.167, 9.272], [9.19, 5.45, 12.025], [4.566, 9.791, 5.179], [4.319, 6.324, 5.839], [8.725, 3.839, 16.632], [0.423, 6.045, 10.211], [6.823, 4.366, 22.373], [9.41, 2.613, 23.471], [4.16, 9.615, 23.464], [5.232, 2.586, 19.851], [9.412, 9.613, 23.469], [8.263, 0.866, 23.897], [5.414, 6.114, 21.888], [2.692, 6.115, 22.084], [1.576, 4.366, 22.375], [5.302, 6.062, 19.701], [0.67, 8.295, 15.157], [2.557, 7.779, 18.047], [9.409, 6.112, 23.471], [5.454, 4.369, 23.848], [6.555, 4.42, 20.256], [1.366, 7.827, 20.158], [0.203, 7.868, 23.837], [6.486, 5.81, 18.059], [4.001, 10.388, 17.147], [1.576, 7.866, 22.368], [9.364, 4.368, 20.019], [8.262, 4.366, 23.899], [0.874, 0.811, 20.235], [0.203, 4.361, 23.845], [9.083, 10.157, 14.805], [1.373, 4.464, 20.208], [0.127, 9.451, 19.712], [2.536, 4.445, 18.37], [2.984, 1.526, 14.489], [6.825, 7.861, 22.369], [8.842, 3.445, 13.806], [2.689, 2.618, 22.087], [6.663, 0.879, 20.251], [9.082, 5.947, 18.175], [4.022, 4.164, 19.702], [0.165, 2.608, 21.889], [5.622, 9.948, 16.163], [7.944, 6.112, 22.077], [6.43, 7.744, 20.187], [5.41, 2.624, 21.888], [6.826, 0.866, 22.369], [2.689, 9.617, 22.076], [0.16, 2.701, 19.808], [5.452, 0.867, 23.836], [10.2, 9.559, 16.34], [5.071, 9.756, 19.802], [8.263, 7.859, 23.897], [3.128, 3.581, 16.594], [7.938, 2.618, 22.083], [3.013, 7.87, 23.894], [9.144, 9.999, 18.277], [4.16, 2.617, 23.474], [1.223, 9.338, 17.934], [1.574, 0.866, 22.37], [1.463, 2.717, 18.31], [3.013, 0.864, 23.895], [3.259, 7.683, 16.194], [0.162, 9.617, 21.884], [5.454, 7.866, 23.84], [7.981, 4.204, 18.485], [7.583, 0.904, 18.355], [3.012, 4.369, 23.905], [4.161, 6.116, 23.473], [10.403, 6.146, 19.752], [5.412, 9.612, 21.881], [8.996, 2.232, 18.813], [0.335, 1.06, 16.184], [6.435, 2.684, 18.266], [0.168, 6.111, 21.89], [4.076, 0.975, 19.721], [0.203, 0.861, 23.843], [7.936, 9.613, 22.087], [5.024, 6.293, 16.194], [9.807, 5.758, 16.043], [3.884, 6.047, 18.112], [9.328, 7.886, 19.867], [2.752, 3.893, 14.483], [7.767, 7.832, 18.174], [1.252, 6.096, 18.057], [3.959, 8.174, 19.418], [9.039, 7.865, 16.413], [2.559, 9.745, 12.988], [2.272, 7.207, 14.254], [6.376, 9.715, 18.287], [3.954, 5.618, 14.415], [6.187, 8.066, 16.249], [4.819, 10.108, 14.352], [8.948, 1.903, 15.295], [9.31, 8.249, 13.68], [8.385, 6.08, 14.301], [1.161, 5.344, 14.768], [2.404, 1.327, 16.818]]}, "structure_after_r2SCAN": {"cell_angstrom": [10.5, 10.5, 29.0], "elements": "Si O Si O O Si Si O Si O O O O Si O Si O O O O Si O Si O O Si Si Si O O O O Si O O Si O O O Si O O O Si O Si O O O O O O O Si Si O O O O O O O Si Si Si O Si O O Si O O Hf Hf Hf Hf Hf O O O Hf Hf O Hf Hf O O O O O O Hf O O O O O O Hf Hf O Hf O O O O O O Hf O O O Hf O Hf O Hf Hf O O O O O Hf O Hf O O O O O Hf Hf O Hf Hf O O O O O O O O Gd Gd O O Gd Dy O O O O Dy O O O O Gd Gd O O Gd", "tags": "11110010100100000000010111100001010100101010001010110011000111111111001122212222211122112112121211111212111212122212112122121212122112212111212211111111111111111111", "positions_angstrom": [[7.282, 4.818, 8.901], [4.438, 3.377, 11.755], [0.643, 1.955, 10.927], [9.862, 9.582, 9.887], [0.617, 8.298, 5.587], [5.634, 7.336, 8.268], [5.642, 4.424, 11.402], [6.863, 6.361, 8.717], [1.921, 8.726, 11.72], [8.092, 10.269, 7.663], [0.619, 5.64, 5.723], [4.754, 7.797, 9.55], [3.835, 1.949, 5.097], [0.667, 4.243, 6.553], [4.625, 6.351, 7.442], [8.202, 0.136, 6.069], [4.425, 3.103, 7.338], [7.179, 9.641, 5.257], [0.771, 4.534, 8.151], [8.822, 2.155, 8.298], [4.677, 1.736, 8.177], [6.272, 4.064, 9.935], [8.435, 2.931, 6.931], [3.048, 7.516, 11.623], [6.743, 4.454, 12.562], [3.888, 6.758, 10.464], [3.708, 2.029, 11.188], [1.352, 7.004, 6.183], [7.817, 1.752, 5.946], [5.42, 7.312, 5.095], [9.778, 3.491, 6.231], [1.883, 9.396, 10.23], [3.579, 0.453, 5.74], [10.158, 0.926, 11.74], [2.006, 3.444, 6.12], [3.699, 0.181, 13.459], [9.753, 10.49, 5.589], [1.272, 7.04, 7.816], [2.882, 5.844, 9.551], [5.799, 8.831, 5.662], [7.136, 0.602, 16.264], [2.869, 7.014, 5.634], [4.288, 0.821, 12.067], [7.788, 0.97, 8.712], [6.238, 1.427, 8.501], [0.658, 9.84, 6.085], [8.753, 4.799, 9.499], [2.009, 0.063, 5.53], [0.018, 3.422, 10.832], [0.725, 9.852, 7.694], [7.929, 0.692, 10.278], [8.386, 9.324, 12.086], [3.978, 0.544, 7.318], [3.627, 3.347, 5.943], [8.256, 4.636, 13.196], [0.914, 1.227, 9.496], [5.976, 8.555, 7.255], [4.214, 4.76, 5.344], [7.401, 4.099, 7.454], [2.122, 2.212, 11.613], [0.663, 8.01, 12.383], [3.913, 1.855, 9.61], [9.846, 4.873, 10.654], [1.377, 5.857, 8.927], [9.049, 10.333, 11.094], [4.945, 5.861, 11.26], [0.749, 10.113, 9.274], [9.167, 5.363, 12.018], [4.566, 9.791, 5.179], [4.319, 6.324, 5.839], [8.742, 3.591, 16.543], [0.424, 6.0, 10.217], [6.688, 4.088, 22.243], [9.275, 2.335, 23.341], [4.025, 9.337, 23.334], [5.184, 2.308, 19.715], [9.277, 9.335, 23.339], [8.128, 0.588, 23.767], [5.279, 5.836, 21.758], [2.557, 5.837, 21.954], [1.441, 4.088, 22.245], [5.25, 5.72, 19.601], [0.556, 7.942, 15.104], [2.446, 7.522, 17.955], [9.274, 5.834, 23.341], [5.319, 4.091, 23.718], [6.485, 4.122, 20.15], [1.251, 7.537, 20.031], [0.068, 7.59, 23.707], [6.4, 5.491, 17.958], [3.966, 10.094, 16.927], [1.441, 7.588, 22.238], [9.301, 4.079, 19.879], [8.127, 4.088, 23.769], [0.782, 0.538, 20.118], [0.068, 4.083, 23.715], [9.046, 9.886, 14.719], [1.292, 4.206, 20.093], [0.034, 9.182, 19.596], [2.456, 4.209, 18.27], [3.053, 1.326, 14.429], [6.69, 7.583, 22.239], [8.813, 3.216, 13.653], [2.554, 2.34, 21.958], [6.581, 0.62, 20.133], [8.97, 5.699, 18.098], [3.968, 3.861, 19.547], [0.03, 2.33, 21.759], [5.618, 9.675, 16.035], [7.809, 5.834, 21.947], [6.269, 7.465, 20.056], [5.276, 2.346, 21.758], [6.692, 0.588, 22.24], [2.554, 9.339, 21.946], [0.096, 2.427, 19.675], [5.317, 0.589, 23.706], [10.138, 9.277, 16.258], [5.003, 9.509, 19.668], [8.128, 7.581, 23.767], [3.091, 3.462, 16.476], [7.804, 2.34, 21.953], [2.878, 7.592, 23.764], [9.079, 9.747, 18.182], [4.025, 2.339, 23.344], [1.131, 9.074, 17.828], [1.439, 0.588, 22.24], [1.404, 2.484, 18.19], [2.878, 0.586, 23.765], [3.138, 7.356, 16.107], [0.027, 9.339, 21.754], [5.319, 7.588, 23.71], [7.94, 3.921, 18.348], [7.523, 0.636, 18.241], [2.877, 4.091, 23.775], [4.026, 5.838, 23.343], [10.303, 5.881, 19.638], [5.277, 9.334, 21.751], [8.951, 1.95, 18.673], [0.328, 0.756, 16.064], [6.4, 2.417, 18.142], [0.034, 5.833, 21.76], [4.021, 0.735, 19.489], [0.068, 0.583, 23.713], [7.801, 9.335, 21.957], [4.911, 5.972, 16.107], [9.828, 5.582, 15.983], [3.781, 5.855, 18.134], [9.235, 7.624, 19.755], [2.714, 3.679, 14.299], [7.658, 7.551, 18.083], [1.139, 5.821, 17.922], [3.765, 8.1, 19.276], [8.932, 7.645, 16.359], [2.537, 9.639, 12.933], [2.219, 6.977, 14.139], [6.312, 9.464, 18.154], [3.91, 5.42, 14.224], [6.07, 7.776, 16.149], [4.879, 9.886, 14.196], [8.948, 1.663, 15.191], [9.218, 8.01, 13.555], [8.325, 5.834, 14.292], [1.118, 5.129, 14.565], [2.404, 1.102, 16.7]]}, "notes_on_the_results": {"known_limit": "Where our DFT code holds a lanthanide's 4f shell in the core, it uses pslibrary's PAW files with an added f projector. That projector was set by agreement with VASP, so a repeat in VASP isn't wholly independent. "}, "run_times": ["melt and quench of 2 cells with the learned potential PET-MAD, 64 runs (164 atoms): 1,963 to 4,196 s each on 4 vCPUs (AMD EPYC, Intel Xeon).", "r²SCAN relaxation in VASP, 128 runs (164 atoms): 984 to 3,728 s each on 16 vCPUs (AMD EPYC, Intel Xeon).", "HSE06 single point in VASP, 4 runs (164 atoms): 1,331 to 1,927 s each on 16 vCPUs (AMD EPYC, Intel Xeon)."]}